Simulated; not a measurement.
{"series": "addition to dangling bonds, as the site changes (reaction: C₂H₂(g) → C₂H₂*; crystal: Si; face: (001)-2×1; cover of the other sites: none; site's atoms: Ge and Ge)", "what_changes": "the site", "about": "These values are gathered from the members' own records, and the series may have further members that aren't given here. A pair of members is compared in the methods that have both. The methods disagree on it if two put it in opposite orders, each by more than any stated margin, and it's otherwise too close to tell if one is within that margin. Signs are counted likewise. A percentage is null where the mean size is within the margin. Agreement between methods doesn't show that they're right.", "quantities": [{"quantity": "the barrier from the lowest earlier minimum on the surface to the saddle, in eV", "methods_and_checks": ["Plane-wave PAW DFT on slabs in the DFT code, with no zero-point terms. A learned potential proposed the structures, r²SCAN+rVV10 converged them, and any other method is a single point on those. This sort of step missed our check against measurements. Against the measured activation energy of acetylene's sticking on Si(001), with zero-point terms added and the lowest of our mechanisms, r²SCAN+rVV10 was 0.50 eV too low (311% of its size). On the same structures the error was 0.48 eV (302%) in HSE06-D3(BJ), 0.41 eV (255%) in rev-vdW-DF2, 0.01 eV (6%) in RPBE. An apparent activation energy of sticking is only a rough measure of the saddle's energy from the gas. RPBE has no dispersion term, so can put a state that dispersion binds, as it does a large adsorbed molecule, far too high. The methods' agreement is therefore also counted without it."], "members": [{"member": "at neighbouring atoms of two dimers in one row (bare Ge and bare Ge)", "note": "Its own record lists a doubt.", "r²SCAN+rVV10": 0.22, "HSE06-D3(BJ)": 0.35, "rev-vdW-DF2": 0.2, "RPBE": 0.2}, {"member": "at the two atoms of one dimer (bare Ge and bare Ge)", "r²SCAN+rVV10": 0.21, "HSE06-D3(BJ)": 0.32, "rev-vdW-DF2": 0.23, "RPBE": 0.22}], "agreement": {"margin": 0.03, "all methods but RPBE": {"on_each_member's_sign": {"agree": 2, "disagree": 0}, "on_each_pair's_order": {"agree": 0, "disagree": 0, "too_close_to_tell": 1}}, "all methods": {"on_each_member's_sign": {"agree": 2, "disagree": 0}, "on_each_pair's_order": {"agree": 0, "disagree": 0, "too_close_to_tell": 1}}, "HSE06-D3(BJ) against r²SCAN+rVV10": {"on_each_member's_sign": {"agree": 2, "disagree": 0}, "on_each_pair's_order": {"agree": 0, "disagree": 0, "too_close_to_tell": 1}, "mean_difference": 0.12, "mean_absolute_difference_as_percent_of_the_mean_size": 55.8, "mean_absolute_difference_in_changes_between_members_as_percent_of_their_mean_size": null}, "rev-vdW-DF2 against r²SCAN+rVV10": {"on_each_member's_sign": {"agree": 2, "disagree": 0}, "on_each_pair's_order": {"agree": 0, "disagree": 0, "too_close_to_tell": 1}, "mean_difference": 0.0, "mean_absolute_difference_as_percent_of_the_mean_size": 9.3, "mean_absolute_difference_in_changes_between_members_as_percent_of_their_mean_size": null}, "RPBE against r²SCAN+rVV10": {"on_each_member's_sign": {"agree": 2, "disagree": 0}, "on_each_pair's_order": {"agree": 0, "disagree": 0, "too_close_to_tell": 1}, "mean_difference": -0.005, "mean_absolute_difference_as_percent_of_the_mean_size": 7.0, "mean_absolute_difference_in_changes_between_members_as_percent_of_their_mean_size": null}}}, {"quantity": "the largest rise on the whole way from the reactants to the products, any desorption included, in eV", "methods_and_checks": ["Plane-wave PAW DFT on slabs in the DFT code, with no zero-point terms. A learned potential proposed the structures, r²SCAN+rVV10 converged them, and any other method is a single point on those. This sort of step missed our check against measurements. Against the measured activation energy of acetylene's sticking on Si(001), with zero-point terms added and the lowest of our mechanisms, r²SCAN+rVV10 was 0.50 eV too low (311% of its size). On the same structures the error was 0.48 eV (302%) in HSE06-D3(BJ), 0.41 eV (255%) in rev-vdW-DF2, 0.01 eV (6%) in RPBE. An apparent activation energy of sticking is only a rough measure of the saddle's energy from the gas. RPBE has no dispersion term, so can put a state that dispersion binds, as it does a large adsorbed molecule, far too high. The methods' agreement is therefore also counted without it."], "members": [{"member": "at neighbouring atoms of two dimers in one row (bare Ge and bare Ge)", "note": "Its own record lists a doubt.", "r²SCAN+rVV10": 0.22, "HSE06-D3(BJ)": 0.35, "rev-vdW-DF2": 0.2, "RPBE": 0.2}, {"member": "at the two atoms of one dimer (bare Ge and bare Ge)", "r²SCAN+rVV10": 0.21, "HSE06-D3(BJ)": 0.32, "rev-vdW-DF2": 0.23, "RPBE": 0.22}], "agreement": {"margin": 0.03, "all methods but RPBE": {"on_each_member's_sign": {"agree": 2, "disagree": 0}, "on_each_pair's_order": {"agree": 0, "disagree": 0, "too_close_to_tell": 1}}, "all methods": {"on_each_member's_sign": {"agree": 2, "disagree": 0}, "on_each_pair's_order": {"agree": 0, "disagree": 0, "too_close_to_tell": 1}}, "HSE06-D3(BJ) against r²SCAN+rVV10": {"on_each_member's_sign": {"agree": 2, "disagree": 0}, "on_each_pair's_order": {"agree": 0, "disagree": 0, "too_close_to_tell": 1}, "mean_difference": 0.12, "mean_absolute_difference_as_percent_of_the_mean_size": 55.8, "mean_absolute_difference_in_changes_between_members_as_percent_of_their_mean_size": null}, "rev-vdW-DF2 against r²SCAN+rVV10": {"on_each_member's_sign": {"agree": 2, "disagree": 0}, "on_each_pair's_order": {"agree": 0, "disagree": 0, "too_close_to_tell": 1}, "mean_difference": 0.0, "mean_absolute_difference_as_percent_of_the_mean_size": 9.3, "mean_absolute_difference_in_changes_between_members_as_percent_of_their_mean_size": null}, "RPBE against r²SCAN+rVV10": {"on_each_member's_sign": {"agree": 2, "disagree": 0}, "on_each_pair's_order": {"agree": 0, "disagree": 0, "too_close_to_tell": 1}, "mean_difference": -0.005, "mean_absolute_difference_as_percent_of_the_mean_size": 7.0, "mean_absolute_difference_in_changes_between_members_as_percent_of_their_mean_size": null}}}, {"quantity": "the saddle's energy from the gas, in eV", "methods_and_checks": ["Plane-wave PAW DFT on slabs in the DFT code, with no zero-point terms. A learned potential proposed the structures, r²SCAN+rVV10 converged them, and any other method is a single point on those. This sort of step missed our check against measurements. Against the measured activation energy of acetylene's sticking on Si(001), with zero-point terms added and the lowest of our mechanisms, r²SCAN+rVV10 was 0.50 eV too low (311% of its size). On the same structures the error was 0.48 eV (302%) in HSE06-D3(BJ), 0.41 eV (255%) in rev-vdW-DF2, 0.01 eV (6%) in RPBE. An apparent activation energy of sticking is only a rough measure of the saddle's energy from the gas. RPBE has no dispersion term, so can put a state that dispersion binds, as it does a large adsorbed molecule, far too high. The methods' agreement is therefore also counted without it."], "members": [{"member": "at neighbouring atoms of two dimers in one row (bare Ge and bare Ge)", "note": "Its own record lists a doubt.", "r²SCAN+rVV10": -0.35, "HSE06-D3(BJ)": -0.28, "rev-vdW-DF2": -0.28, "RPBE": 0.14}, {"member": "at the two atoms of one dimer (bare Ge and bare Ge)", "r²SCAN+rVV10": -0.4, "HSE06-D3(BJ)": -0.34, "rev-vdW-DF2": -0.29, "RPBE": 0.13}], "agreement": {"margin": 0.03, "all methods but RPBE": {"on_each_member's_sign": {"agree": 2, "disagree": 0}, "on_each_pair's_order": {"agree": 0, "disagree": 0, "too_close_to_tell": 1}}, "all methods": {"on_each_member's_sign": {"agree": 0, "disagree": 2}, "on_each_pair's_order": {"agree": 0, "disagree": 0, "too_close_to_tell": 1}}, "HSE06-D3(BJ) against r²SCAN+rVV10": {"on_each_member's_sign": {"agree": 2, "disagree": 0}, "on_each_pair's_order": {"agree": 1, "disagree": 0}, "mean_difference": 0.065, "mean_absolute_difference_as_percent_of_the_mean_size": 17.3, "mean_absolute_difference_in_changes_between_members_as_percent_of_their_mean_size": 20.0}, "rev-vdW-DF2 against r²SCAN+rVV10": {"on_each_member's_sign": {"agree": 2, "disagree": 0}, "on_each_pair's_order": {"agree": 0, "disagree": 0, "too_close_to_tell": 1}, "mean_difference": 0.09, "mean_absolute_difference_as_percent_of_the_mean_size": 24.0, "mean_absolute_difference_in_changes_between_members_as_percent_of_their_mean_size": 80.0}, "RPBE against r²SCAN+rVV10": {"on_each_member's_sign": {"agree": 0, "disagree": 2}, "on_each_pair's_order": {"agree": 0, "disagree": 0, "too_close_to_tell": 1}, "mean_difference": 0.51, "mean_absolute_difference_as_percent_of_the_mean_size": 136.0, "mean_absolute_difference_in_changes_between_members_as_percent_of_their_mean_size": 80.0}}}, {"quantity": "the adsorption energy, in eV", "methods_and_checks": ["Plane-wave PAW DFT on slabs in the DFT code, with no zero-point terms. A learned potential proposed the structures, r²SCAN+rVV10 converged them, and any other method is a single point on those. This sort of step missed our check against measurements. Against the measured activation energy of acetylene's sticking on Si(001), with zero-point terms added and the lowest of our mechanisms, r²SCAN+rVV10 was 0.50 eV too low (311% of its size). On the same structures the error was 0.48 eV (302%) in HSE06-D3(BJ), 0.41 eV (255%) in rev-vdW-DF2, 0.01 eV (6%) in RPBE. An apparent activation energy of sticking is only a rough measure of the saddle's energy from the gas. RPBE has no dispersion term, so can put a state that dispersion binds, as it does a large adsorbed molecule, far too high. The methods' agreement is therefore also counted without it."], "members": [{"member": "at neighbouring atoms of two dimers in one row (bare Ge and bare Ge)", "note": "Its own record lists a doubt.", "r²SCAN+rVV10": -0.57, "HSE06-D3(BJ)": -0.63, "rev-vdW-DF2": -0.48, "RPBE": -0.05}, {"member": "at the two atoms of one dimer (bare Ge and bare Ge)", "r²SCAN+rVV10": -0.62, "HSE06-D3(BJ)": -0.66, "rev-vdW-DF2": -0.52, "RPBE": -0.09}], "agreement": {"margin": 0.03, "all methods but RPBE": {"on_each_member's_sign": {"agree": 2, "disagree": 0}, "on_each_pair's_order": {"agree": 0, "disagree": 0, "too_close_to_tell": 1}}, "all methods": {"on_each_member's_sign": {"agree": 2, "disagree": 0}, "on_each_pair's_order": {"agree": 0, "disagree": 0, "too_close_to_tell": 1}}, "HSE06-D3(BJ) against r²SCAN+rVV10": {"on_each_member's_sign": {"agree": 2, "disagree": 0}, "on_each_pair's_order": {"agree": 0, "disagree": 0, "too_close_to_tell": 1}, "mean_difference": -0.05, "mean_absolute_difference_as_percent_of_the_mean_size": 8.4, "mean_absolute_difference_in_changes_between_members_as_percent_of_their_mean_size": 40.0}, "rev-vdW-DF2 against r²SCAN+rVV10": {"on_each_member's_sign": {"agree": 2, "disagree": 0}, "on_each_pair's_order": {"agree": 1, "disagree": 0}, "mean_difference": 0.095, "mean_absolute_difference_as_percent_of_the_mean_size": 16.0, "mean_absolute_difference_in_changes_between_members_as_percent_of_their_mean_size": 20.0}, "RPBE against r²SCAN+rVV10": {"on_each_member's_sign": {"agree": 2, "disagree": 0}, "on_each_pair's_order": {"agree": 1, "disagree": 0}, "mean_difference": 0.525, "mean_absolute_difference_as_percent_of_the_mean_size": 88.2, "mean_absolute_difference_in_changes_between_members_as_percent_of_their_mean_size": 20.0}}}, {"quantity": "the reaction energy, in eV", "methods_and_checks": ["Plane-wave PAW DFT on slabs in the DFT code, with no zero-point terms. A learned potential proposed the structures, r²SCAN+rVV10 converged them, and any other method is a single point on those. This sort of step missed our check against measurements. Against the measured activation energy of acetylene's sticking on Si(001), with zero-point terms added and the lowest of our mechanisms, r²SCAN+rVV10 was 0.50 eV too low (311% of its size). On the same structures the error was 0.48 eV (302%) in HSE06-D3(BJ), 0.41 eV (255%) in rev-vdW-DF2, 0.01 eV (6%) in RPBE. An apparent activation energy of sticking is only a rough measure of the saddle's energy from the gas. RPBE has no dispersion term, so can put a state that dispersion binds, as it does a large adsorbed molecule, far too high. The methods' agreement is therefore also counted without it."], "members": [{"member": "at neighbouring atoms of two dimers in one row (bare Ge and bare Ge)", "note": "Its own record lists a doubt.", "r²SCAN+rVV10": -2.04, "HSE06-D3(BJ)": -2.01, "rev-vdW-DF2": -1.53, "RPBE": -1.09}, {"member": "at the two atoms of one dimer (bare Ge and bare Ge)", "r²SCAN+rVV10": -2.02, "HSE06-D3(BJ)": -2.05, "rev-vdW-DF2": -1.68, "RPBE": -1.24}], "agreement": {"margin": 0.03, "all methods but RPBE": {"on_each_member's_sign": {"agree": 2, "disagree": 0}, "on_each_pair's_order": {"agree": 0, "disagree": 0, "too_close_to_tell": 1}}, "all methods": {"on_each_member's_sign": {"agree": 2, "disagree": 0}, "on_each_pair's_order": {"agree": 0, "disagree": 0, "too_close_to_tell": 1}}, "HSE06-D3(BJ) against r²SCAN+rVV10": {"on_each_member's_sign": {"agree": 2, "disagree": 0}, "on_each_pair's_order": {"agree": 0, "disagree": 0, "too_close_to_tell": 1}, "mean_difference": 0.0, "mean_absolute_difference_as_percent_of_the_mean_size": 1.5, "mean_absolute_difference_in_changes_between_members_as_percent_of_their_mean_size": null}, "rev-vdW-DF2 against r²SCAN+rVV10": {"on_each_member's_sign": {"agree": 2, "disagree": 0}, "on_each_pair's_order": {"agree": 0, "disagree": 0, "too_close_to_tell": 1}, "mean_difference": 0.425, "mean_absolute_difference_as_percent_of_the_mean_size": 20.9, "mean_absolute_difference_in_changes_between_members_as_percent_of_their_mean_size": null}, "RPBE against r²SCAN+rVV10": {"on_each_member's_sign": {"agree": 2, "disagree": 0}, "on_each_pair's_order": {"agree": 0, "disagree": 0, "too_close_to_tell": 1}, "mean_difference": 0.865, "mean_absolute_difference_as_percent_of_the_mean_size": 42.6, "mean_absolute_difference_in_changes_between_members_as_percent_of_their_mean_size": null}}}]}